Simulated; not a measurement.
{"formula": "GaO", "space_group": "P4_12_12", "property": "point defect", "of": {"defect": "O vacancy"}, "method": {"name": "r²SCAN supercell at one k-point, searched from several starting structures in PBEsol, corrected for its size, and set against HSE06's band edges", "program": "VASP 6.6.1, with our DFT code for the band edges and the permittivity, and pydefect 0.10.1 for the correction", "known_error": "Seven anion vacancies' levels were 0.6 eV from measured ones on average; formation energies were 0.5 eV off for Schottky and Frenkel pairs, nearly all in halides, and a like calculation of neutral oxygen vacancies was 0.8 eV off."}, "notes": ["Charges from +2 to −4 were calculated, in a supercell of 64 atoms whose images lie 10.7 Å apart. There, at one mean-value k-point, away from Γ, VASP relaxed 23 defect structures with PBEsol, and then, with r²SCAN, the best at each charge that the defect held. A relaxation stops, often at its first step in the second functional, once it is predicted to gain under 4 meV more in the first or 8 meV in the second, and that gain is counted. One that runs out of steps may have up to 50 meV left. The size correction (after Kumagai and Oba) uses a static permittivity of 6.7 to 7.2 by axis.", "The remaining notes are on the crystal's structure and ground state.", "The crystal lies 61 meV per atom above another structure of this formula, one from our own calculations in space group Pbca.", "The gap in r²SCAN is typically 20 to 30% too narrow, by our tests."], "caution": "Some of these results are doubtful; see the notes after them.", "values": {"host_band_gap_eV": 4.86, "stable_charges": [2, 0, -1, -2], "transition_levels": [{"charges": "+2/0", "above_valence_band_eV": 1.42, "below_conduction_band_eV": 3.45}, {"charges": "0/-1", "above_valence_band_eV": 3.77, "below_conduction_band_eV": 1.1}, {"charges": "-1/-2", "above_valence_band_eV": 4.13, "below_conduction_band_eV": 0.73}], "formation_energy_with_fermi_level_at_valence_band_top_eV": {"+2": -1.69, "+1": -0.03, "0": 1.14, "-1": 4.91, "-2": 9.04, "-3": 14.21, "-4": 19.3}, "formation_energy_with_fermi_level_in_mid_gap_eV": 1.14, "growth_for_these_energies": {"favours_the_defect": "most", "chemical_potentials_from_elements_at_0_K_eV": {"O": -3.48}, "in_equilibrium_with": ["the phases into which the crystal would decompose, in its place", "elemental Ga", "solid Ga₂O₃ from the Materials Project"]}, "unpaired_electrons": {"+2": 0, "0": 0, "-1": 1, "-2": 0}, "capture_of_a_carrier": {"charge_before": 2, "captures": "electron", "zero_phonon_line_eV": 3.2, "relaxation_energy_eV": 1.44, "mean_phonon_energy_meV": 28, "huang_rhys_factor": 51.2, "classical_barrier_to_nonradiative_capture_eV": 0.54, "emission_peak_if_radiative_eV": 1.76, "emission_width_at_300_K_eV": 0.67}}, "structure": {"cell": {"a": 5.351, "c": 8.961}, "sites": [["Ga", "8b", 0.0532, 0.1641, 0.1523], ["O", "8b", 0.0587, 0.7375, 0.4604]], "relaxed_in": "r²SCAN", "starting_structure": "a calculated one from the Alexandria database"}, "ground_state": {"method": "r²SCAN", "program": "our DFT code", "energy_above_hull_meV_per_atom": 61, "magnetic_order": "none"}, "notes_on_the_results": {"notes": ["Aligned by the mean electrostatic potential, HSE06's valence-band top lies 0.42 eV below r²SCAN's, and its conduction-band bottom 0.36 eV above r²SCAN's, whose gap is 4.08 eV with the supercell's settings. Unless it is said below, a deep level stays put while those edges move, so its depth changes by that edge's shift.", "The level (+2/0) takes more than one electron at once (negative U), and there the charge +1 lies 0.25 eV higher.", "At a charge of 0, its 3 nearest Ga (at first 1.86 to 1.92 Å away) move by 0.1 to 0.4 Å inwards. At a charge of −1, with one unpaired electron and 53% of the atoms' spin on three Ga, its 3 nearest Ga (at first 1.86 to 1.92 Å away) move by 0.1 to 0.5 Å inwards. At a charge of +2, one Ga atom nearby moves 1.0 Å away from the site, and then has 3 O at 1.83 to 2.19 Å, while one other Ga atom moves 0.6 Å away from the site. At a charge of −2, its 3 nearest Ga (at first 1.86 to 1.92 Å away) move by 0.1 to 0.5 Å inwards.", "At a charge of −4 it or the atoms near it can rearrange, but the best such structure that was found misses being stable by 0.53 eV where it comes nearest: one Ga atom nearby moves 1.4 Å, and then has 1 O at 2.15 Å and 3 Ga at 2.47 to 2.61 Å.", "These energies put the crystal 31 meV per atom above its competing phases of other formulas, so it is taken as level with them, which narrows the chemical potentials' range or fixes them.", "At a charge of +2 the defect can capture an electron from the conduction-band bottom, which frees 3.20 eV. The atoms then move, by 9.0 amu^½ Å in mass-weighted distance, and give 1.44 eV to phonons, so the emission peaks at 1.76 eV. Of that relaxation, 0.20 eV is the correction for the cell's size, mostly for the ions' polarisation beyond it. The motion and its forces are only those within the cell. By the forces that set off that motion, the phonons' mean energy is 28 meV, and so the Huang–Rhys factor is 51. That makes the band 0.47 eV wide at half its height in the cold, and 0.67 eV at 300 K. The two states' parabolas cross 0.54 eV up, which is the classical barrier to capture without light. Any error in HSE06's gap passes into these energies. This capture is at the level (+2/+1), 1.66 eV above the valence-band top and 3.20 eV below the conduction-band bottom. That isn't among the levels above, since the state at a charge of +1 misses being stable by 0.25 eV where it comes nearest. In that state, with one unpaired electron and 63% of the atoms' spin on four Ga, its 3 nearest Ga (at first 1.86 to 1.92 Å away) move by up to 0.9 Å outwards and 0.2 Å inwards. Stiff modes rule the phonons' mean energy, so the Huang–Rhys factor is a lower bound. The electron is taken from its band's edge, though by this method it first traps itself in this crystal, by 0.31 eV, which would lower the zero-phonon line by as much. In our tests in GaN, this method's emission peaks were 0.15 to 0.9 eV too low.", "O₂ is taken as no richer than at 1000 K and 1 bar, and all else is at 0 K. With the Fermi level less than 0.84 eV above the valence-band top, or less than 0.34 eV below the conduction-band bottom, its energy is below zero, so it would form until it had pushed the Fermi level back.", "The size correction reaches 4.0 eV, so the energy at a charge of −3 and −4 is less sure. Only the nearest neighbours are listed, so longer bonds may be left out. HSE06 often makes so wide a gap too narrow, by a few tenths of an eV or, in the widest, by over 2 eV, so levels may lie further from one edge or both than is given, and one just inside the true gap may be missed. The edges' error also passes into the formation energies of charged states, and of those with a shallow or localised carrier."]}, "run_times": {"this_property": ["Our DFT code, r²SCAN single point (16 atoms, 36 k-points): 9 s on 4 vCPUs (Intel Xeon).", "Our DFT code, HSE06 single point with band energies (16 atoms, 32 k-points, bands at 2 k-points): 55 s on 16 vCPUs (Intel Xeon).", "Our DFT code, r²SCAN single point with band energies (16 atoms, 72 k-points, bands at 4 k-points): 16 s on 4 vCPUs (Intel Xeon).", "Our DFT code, r²SCAN DFPT Γ-point phonons, permittivity and Born charges with their ground state (16 atoms, 36 k-points, further k-points of its own for the field's response): 52 s on 16 vCPUs (AMD EPYC).", "pydefect, finite-size charge corrections, 27 runs: 2 to 3 s each on 4 vCPUs (AMD EPYC), summing to 59 s.", "Its runs, timed or not, include those on the perfect crystal, and any on an element, but not those behind its hull of competing phases."]}}